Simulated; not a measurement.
{"formula": "Co4PdPt5", "space_group": "P4/mmm", "property": "orbital make-up of the electronic states", "method": {"name": "r²SCAN, with Löwdin's projections of the states", "program": "our DFT code", "known_error": "In our tests on 61 crystals, our DFT code and VASP agreed within 0.05 eV on a centre and 1 point on a share nine times in ten, but another choice of orbitals often changes a share by 10 to 60% of itself, and typically moves a centre by 0.1 eV, or by 0.3 for an early metal's d and 0.7 for a metal's p."}, "notes": ["Our DFT code projects the states on free atoms' orbitals, made orthogonal by Löwdin's method, and our own script averages over energy, so counts and shares are approximate.", "A shell's centre is the mean energy of the middle 80% of its filled states, over all its element's atoms, and its marks are the means around their 10% and 90% points. Its count includes its share of the bonds, so a formally empty shell has one too.", "Energies are from the Fermi level, and states are counted down to −12 eV. A shell may have gaps between its marks, so its centre is a mean and needn't be a level. Weight in a distant band can pull a mark far out, and the centre too.", "Densities of states are of both spins, and are converged to about 5%, except beside narrow peaks and in dips. Those at the Fermi level are averaged over about 0.1 eV, so beside a steep edge they take in its tail.", "The rest of the states lies in shells that aren't named, such as most elements' outer s, or in no orbital, as between the atoms. Most metals' empty p shells aren't projected on, so their neighbours' counts and shares take in part of that weight.", "These states are calculated without spin–orbit coupling, which would split Pt 5d.", "The remaining notes are on the crystal's structure and ground state.", "r²SCAN puts the magnetic metals Cr, Fe and Co too low in energy beside many of their compounds, so one that has been made can seem unstable, most of all where that element is among its competing phases.", "r²SCAN can give a metal moments that are too large, or that the real one lacks, and can choose the wrong order."], "structure": {"cell": {"a": 2.693, "c": 18.889}, "sites": [["Co", "2g", 0, 0, 0.2052], ["Co", "2g", 0, 0, 0.4019], ["Pd", "1a", 0, 0, 0], ["Pt", "1d", 0.5, 0.5, 0.5], ["Pt", "2h", 0.5, 0.5, 0.1107], ["Pt", "2h", 0.5, 0.5, 0.3043]], "relaxed_in": "r²SCAN", "starting_structure": "a calculated one from the Alexandria database"}, "values": {"filled_shells": {"Co 3d": {"electrons_per_atom": 7.6, "centre_eV": -2.76, "lower_mark_eV": -5.2, "upper_mark_eV": -0.6}, "Pd 4d": {"electrons_per_atom": 9.3, "centre_eV": -2.68, "lower_mark_eV": -5.2, "upper_mark_eV": -0.7}, "Pt 5d": {"electrons_per_atom": 9.0, "centre_eV": -3.66, "lower_mark_eV": -6.0, "upper_mark_eV": -1.1}}, "states_at_the_fermi_level_per_eV_per_atom": 0.73, "mean_states_per_eV_per_atom_in_ranges_from_the_fermi_level": {"−1.5 to 0 eV": 1.28, "−0.3 to 0 eV": 0.93, "0 to 0.3 eV": 0.7, "0 to 1.5 eV": 0.83}, "shares_at_the_fermi_level_percent": {"Co 3d": 55, "Pt 5d": 25, "Pd 4d": 8, "the rest": 12}, "states_at_the_fermi_level_per_eV_per_atom_of_its_element": {"Co 3d": 1.0, "Pd 4d": 0.58, "Pt 5d": 0.36}}, "ground_state": {"method": "r²SCAN", "program": "our DFT code", "energy_above_hull_meV_per_atom": 1, "magnetic_order": "ferromagnetic"}, "notes_on_the_results": {"notes": ["Within 1.5 eV of the Fermi level the density of states, per eV and atom and averaged over about 0.1 eV, is highest (1.68) at −1.25 eV. Within 1.5 eV of the Fermi level it is lowest (0.49) at the upper end of that range."]}, "run_times": {"this_property": ["Our DFT code, r²SCAN single point with density of states (10 atoms, 507 k-points, 2,304-point k-mesh for the density of states, spin-polarised): 46 s on 16 vCPUs (AMD EPYC)."]}}